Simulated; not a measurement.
{"formula": "CoCuAs", "space_group": "P4/nmm", "property": "magnetic ground state among collinear orders", "method": {"name": "r²SCAN", "program": "dft", "known_error": "On metals of V to Ni other than oxides and halides in our tests, it told rightly whether a magnet has a net moment or is an antiferromagnet in 82 of 96, made strong magnets' net moments 14% too large on average, and gave moments to 13 of 22 that have no magnetic order. Its competing phases and elements may have used any of our builds. Put on one zero, their energies agreed within 0.13 meV per atom in nine of ten, but about one magnetic run in fifty ended in another state."}, "notes": ["The moments are spins alone, and a site's is that within a sphere whose radius is about 0.4 of its atom's shortest bond.", "The polarisation is averaged over about 0.1 eV.", "Moments that are too large can reverse the polarisation's sign, as they do in iron.", "r²SCAN puts the magnetic metals Cr, Fe and Co too low in energy beside many of their compounds, so one that has been made can seem unstable, most of all where that element is among its competing phases.", "In our tests r²SCAN made most magnetic metals' net moments too large, a few by over half. A weak moment can be several times too large, and even a large one may not be real."], "caution": "Some of these results are doubtful; see the notes after them.", "structure": {"origin_choice": 2, "cell": {"a": 3.743, "c": 5.608}, "sites": [["Co", "2a", 0.75, 0.25, 0], ["Cu", "2c", 0.25, 0.25, 0.3174], ["As", "2c", 0.25, 0.25, 0.7452]], "relaxed_in": "r²SCAN", "starting_structure": "a calculated one from the Alexandria database"}, "values": {"magnetic_order": "ferromagnetic", "kind_of_order_is_decided_in_this_method": true, "net_moment_μB_per_formula_unit": 0.58, "magnetisation_T": 0.17, "site_moments_μB": {"Co": 0.61}, "spin_polarisation_at_fermi_level_percent": 47, "list_of_orders": [{"order": "parallel spins", "energy_meV_per_magnetic_atom": 0}, {"order": "spins opposed in half of the Co–Co pairs at 2.65 Å and all at 5.61 Å", "energy_meV_per_magnetic_atom": 8.5}, {"order": "spins opposed in half of the Co–Co pairs at 2.65 Å and half at 5.61 Å", "energy_meV_per_magnetic_atom": 9.9}, {"order": "spins opposed in half of the Co–Co pairs at 2.65 Å and none at 5.61 Å", "energy_meV_per_magnetic_atom": 10.6}, {"order": "spins opposed in all of the Co–Co pairs at 2.65 Å and none at 5.61 Å (0.4 μB on Co)", "energy_meV_per_magnetic_atom": 29}]}, "ground_state": {"method": "r²SCAN", "program": "dft", "energy_above_hull_meV_per_atom": 97}, "notes_on_the_results": {"notes": ["By their coarse meshes of k-points, the list's energies can be several meV off.", "This is the lowest state found from 11 collinear starts. The list's distances and energies, per Co, are from rougher runs with fewer k-points, on the structure relaxed from parallel spins. With the two compared states relaxed and with the full k-points, the best other state lies 5.6 meV per Co higher. The list leaves out further states, from +10.9 up."]}}